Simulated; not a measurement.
{"formula": "RbGa3", "space_group": "I-4m2", "property": "refractive index and optical absorption", "method": {"name": "r²SCAN by independent particles, moved to HSE06's gap, without excitons, local fields, phonons or spin–orbit coupling", "program": "dft", "known_error": "In our tests on 54 crystals with direct gaps over 1.2 eV, it missed the refractive index measured below the gap by 3% on average, while Abbe numbers were about a quarter too high, and absorption near the edge was often only half the measured."}, "notes": ["Coordinates of k are in the reciprocal axes of the conventional cell."], "caution": "The crystal's structure or ground state is in some doubt; see the notes after the results.", "values": {"refractive_index_at_long_wavelengths": 4.92, "electronic_permittivity": 24.3, "refractive_index_at_589_nm": 4.74, "refractive_index_at_589_nm_by_polarisation": {"across c": 4.13, "along c": 5.79}, "birefringence_at_long_wavelengths": 0.589, "birefringence_at_589_nm": 1.66, "abbe_number": null, "onset_of_direct_absorption_at_1_per_μm_eV": 0.79, "onset_above_band_gap_eV": 0.22, "onset_of_direct_absorption_at_10_per_μm_eV": 0.89, "direct_absorption_at_589_nm_per_μm": 52, "efficiency_of_an_ideal_solar_cell_0.5_μm_thick_by_direct_absorption_percent": 15.2}, "structure": {"cell": {"a": 6.296, "c": 14.94}, "sites": [["Rb", "2a", 0, 0, 0], ["Rb", "4f", 0, 0.5, 0.1278], ["Ga", "2b", 0, 0, 0.5], ["Ga", "8i", 0.2071, 0, 0.2236], ["Ga", "8i", 0.3068, 0, 0.3911]], "relaxed_in": "r²SCAN", "starting_structure": "a calculated one from the Materials Project"}, "ground_state": {"method": "r²SCAN", "program": "dft", "energy_above_hull_meV_per_atom": 0, "magnetic_order": "none"}, "notes_on_the_results": {"notes": ["Every transition is moved up by 0.18 eV, which makes the least direct gap 0.78 eV, as in HSE06. The band gap in HSE06 is 0.57 eV, and without phonons nothing is absorbed between the two.", "The transition across r²SCAN's least direct gap, at a point near k = (0.41, 0.41, 0), is weak: its Kane energy 2|p|²/m is 0.61 eV, as a mean over polarisations (0.92 across c and 0.00 along c). The first transition at that point whose mean Kane energy is 1 eV or more lies 0.56 eV higher.", "Some polarisation reaches 1 per μm at 0.79 eV, and at 0.87 eV all of them do, a spread of 0.08 eV. By axis, it is first reached at 0.79 eV across c and 0.87 eV along c.", "Up to 8 eV, the mean ε₂, smoothed, has peaks of 26 at 1.4 eV and 30 at 2.4 eV.", "Light of 589 nm lies above the direct gap, so the index there is the real part of a complex one, which we haven't tested and which can change fast with the wavelength. The mean index doesn't rise from 656 nm to 486, where it is 4.83 and 4.35, so it has no Abbe number.", "Sunlight (AM1.5G) offers 63.7 mA/cm² above the band gap of 0.57 eV, of which a film 500 nm thick on a mirror, with no reflection at its front, absorbs 54.9 by direct transitions. With only the radiative loss of a perfect absorber with that gap, a film's efficiency would be 15.2%.", "The onsets share the error of HSE06's gap. In our tests on 27 semiconductors to which it gave under 1 eV, HSE06 missed the measured gap by 0.2 eV on average.", "The remaining notes are on the crystal's structure and ground state.", "In r²SCAN, a gap as narrow as this crystal's is often half the real one, or less."]}, "run_times": {"this_property": ["HSE06 single point with band energies (12 atoms, 75 k-points, bands at 9 k-points): 64 s on 16 vCPUs (AMD EPYC).", "r²SCAN single point with independent-particle optics, 2 runs (12 atoms, 147 k-points): 33 s (1 k-point for the optics, 19 empty bands) and 5.0 min (55 empty bands) on 4 vCPUs (AMD EPYC).", "Together these used 39 vCPU-minutes."]}}